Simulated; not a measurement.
{"formula": "TaRe3Be8", "space_group": "P3m1", "property": "optical response and colour of a metal", "method": {"name": "r²SCAN", "program": "dft", "known_error": "In our tests on 21 metals, its reflectance near 633 nm missed the measured one by 4 percentage points in the median, but by 19 to 28 in copper, TiN and AuAl₂, and in an earlier test by 38 in VN."}, "notes": ["The spectrum is that of independent particles, without local fields or spin–orbit coupling. The free electrons' damping isn't calculated, but taken as 0.1 eV. The transitions between bands are smeared by 0.1 eV, and their lifetimes, which would smooth peaks and dips, are left out.", "A reflectance is a flat surface's at normal incidence, and the colour is that of its mirror reflection in daylight. They and ε are means over polarisations. The film is free-standing and has that mean ε, and the sunlight is AM1.5G. The sphere is far smaller than the wavelength, and a value for a range is a mean over photon energy. The dip is the lowest clear local minimum from 390 to 750 nm, and its place is only rough.", "The lowest plasmon is taken as the first energy at which ε₁ rises through zero with an ε₂ under 2, or under 5 if that zero is sharp. The strongest peak of energy loss can lie far higher. Over 8 eV ε₁ often grazes zero, so the plasmon can be many eV wide, and another zero could have counted. Its energy hasn't been tested against measurement."], "values": {"unscreened_plasma_energy_of_free_electrons_eV": 4.25, "least_unscreened_plasma_energy_over_polarisations_eV": 3.93, "polarisation_of_plasmon_and_onset": "along c", "lowest_plasmon_eV": 8.81, "interband_onset_eV": null, "reflectance_percent": {"450 nm": 52, "550 nm": 52, "633 nm": 53, "650 nm": 53}, "permittivity_at_633_nm": {"ε1": 4.9, "ε2": 23}, "dip_in_reflectance": {"wavelength_nm": 500, "reflectance_percent": 50}, "interband_ε2": {"0.5 eV": 52, "0.75 eV": 46, "1 eV": 43, "1.25 eV": 35, "1.5 eV": 26, "2 eV": 23, "3 eV": 22, "5 eV": 12}, "colour_CIELAB": {"L*": 77, "a*": 2, "b*": 0, "C*": 2}, "sunlight_absorbed_by_an_opaque_piece_percent": 42, "daylight_through_a_10_nm_film_percent": 21, "width_of_hyperbolic_range_eV": 0.0, "absorption_of_a_small_sphere_in_water_um2_per_um3": {"400 to 700 nm": 11, "700 to 1350 nm": 4.8}, "mean_interband_ε2_from_800_to_2500_nm": 40}, "structure": {"cell": {"a": 4.402, "c": 7.226}, "sites": [["Ta", "1a", 0, 0, 0], ["Re", "1a", 0, 0, 0.3759], ["Re", "1b", "1/3", "2/3", 0.4996], ["Re", "1b", "1/3", "2/3", 0.8696], ["Be", "1c", "2/3", "1/3", 0.4391], ["Be", "1c", "2/3", "1/3", 0.9338], ["Be", "3d", 0.4968, 0.5032, 0.1926], ["Be", "3d", 0.8358, 0.1642, 0.6823]], "relaxed_in": "r²SCAN", "starting_structure": "a calculated one from the Alexandria database"}, "ground_state": {"method": "r²SCAN", "program": "dft", "energy_above_hull_meV_per_atom": 3, "magnetic_order": "none"}, "notes_on_the_results": {"notes": ["The free electrons' plasma energy is 4.25 eV (3.9 across c and 4.8 along c). The plasmon is given for light polarised along c, where the crystal conducts best. That polarisation's ε₁ first rises through zero at 1.23 eV, but with an ε₂ of 37 that is too damped to count as a plasmon. The lowest zero that is sharp, or has little loss, is the plasmon at 8.81 eV.", "For light polarised along c, the ε₂ of the transitions between bands is already over 1 at 0.3 eV, the lowest energy that is looked at, so no onset is given. A clear window, in which it stays under 1 just above the plasmon, is looked for only where the plasmon lies under 5 eV.", "At 633 nm, depending on the polarisation, it reflects 52% across c and 54% along c, a contrast of 2 points.", "The absorption of a small sphere of it in water has no strong, clear peak between 0.5 and 5 eV, but rises to 44 μm² per μm³ by 5 eV. The sphere's plasmon needs ε₁ near −3.5 and a small ε₂.", "From 4.07 eV to 4.47 eV, ε₁ is negative for one polarisation and positive for another, and that is the widest of several such stretches. But to count as hyperbolic it has to be larger in size than ε₂ in both, and no such range is 0.05 eV wide. Within that stretch it comes nearest at 4.24 eV, where ε is −1.1 + 12i across c and 0.59 + 13i along c."]}, "run_times": {"this_property": ["r²SCAN single point with independent-particle optics (12 atoms, 576 k-points, 101 bands, k·p interpolation between the k-points): 35 s on 4 vCPUs (AMD EPYC)."]}}